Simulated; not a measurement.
{"material": "amorphous SiO₂/largely crystalline HfO₂ with an oxide layer of Al", "family": "dipole layers between amorphous silica and largely crystalline hafnia", "design": {"dopant": "Al", "codopant": null, "share": 50}, "added_cations_1e14_per_cm2": {"Al": 7.26}, "method": "Learned potentials made this structure. NEP89 quenched the two films, and PET-MAD relaxed them, and then, with every mass set to 25 u, melted the middle of the stack at 5000 K, held it at 3200 K for 4.5 ps, cooled it to 1400 K in 9 ps and then to 100 K, and relaxed it. r²SCAN at 500 eV (PAW, Γ point, dipole correction) then relaxed it for up to 12 steps, towards 0.12 eV/Å. Atoms tagged 0 stayed where the potentials put them, and those tagged 2 moved as one body. The undoped stacks' and crystalline oxides' values were calculated beforehand in the DFT code, with the same PAW files. A threshold shift is the vacuum step of a blank, which is the same stack with a layer of HfO₂, less this stack's.", "check_against_measurements": "This method missed its check: for six elements, differences between mean shifts were 0.32 V off, where 0.25 was allowed and predicting no change gives 0.44. That supports a large change's direction, and not its size. The other quantities are unchecked. Measured with Al alone, in other stacks: +40 mV for each 10¹⁴/cm² (Suarez-Segovia et al., IEEE Electron Device Letters), and +0.12 V for 0.56 nm of its oxide (Zheng et al., IEEE Transactions on Electron Devices, 2022).", "limits": "There is no silicon channel, gate metal or fixed charge, and the layer was put at the interface by hand. The potentials have no explicit long-range electrostatics. PET-MAD's energies favour large dipoles more than r²SCAN's do, so it probably exaggerates differences between layers. The slab's free faces can set its gap. The melt's height is fixed by an assumed volume for each oxide, which the added thickness mostly repeats.", "note": "This is one small glass. Its step scatters from glass to glass by 0.6 to 1.2 V, depending on the layer, so only the mean of many is a prediction. A state's shares are as the DFT code divides it among the atoms, and another division would give other shares.", "zero_of_the_shifts": "The blank only adds HfO₂ to HfO₂, which should shift nothing, yet its vacuum step lies 0.26 ± 0.05 V from that of the stack with no layer, for an unknown cause. So the zero of these shifts is unsure by about that much, and those from the blank were mostly more negative than the measured ones.", "threshold_shift_of_all_cells_V": {"mean": 0.183, "standard_error": 0.08, "cells": 128, "mean_from_the_stack_with_no_layer": 0.448}, "r2SCAN": {"vacuum_step_hafnia_less_silica_eV": -1.71, "slab_gap_eV": 4.027, "highest_filled_state_shares": {"O": 0.96, "Si": 0.02, "Hf": 0.01, "Al": 0.02}, "lowest_empty_state_shares": {"O": 0.42, "Si": 0.0, "Hf": 0.57, "Al": 0.01}, "threshold_shift_V": 0.122, "largest_force_left_eV_per_angstrom": 0.099, "dopants": {"Al": {"effective_coordination_number": 3.76, "oxygen_bond_angstrom": 1.778, "share_of_its_oxygens_on_Si": 0.28, "share_of_its_oxygens_on_Hf": 0.6}}, "Si_O_Si_bridges": 44, "oxygens_on_one_Si": 8, "O_O_bonds": 0}, "structure_from_the_learned_potentials": {"cell_angstrom": [10.5, 10.5, 28.0], "elements": "O Si O O Si O O O O O O O Si Si O O Si Si O O Si O O O O O O Si Si O Si Si O Si Si Si O Si O O O Si Si O O O O O Si Si O O Si Si O O O O O O Si O O O O Si O O O O Si O O O O Hf O O Hf O O O O O O O Hf O O O O O O Hf O O O O Hf O O O Hf Hf O O Hf Hf O O O O O O O O Hf O Hf O Hf Hf O Hf O Hf O Hf O Hf Hf O Hf O O Hf O Hf Hf O O Hf O Hf O O O Al O O O Al O O Al O O Al Al Al Al O Al O", "tags": "11101010001001110000010010011111101100010101111100010010000101001011001012222211221111222121212211221211112221111112122212222121211121212221121111111111111111111111", "positions_angstrom": [[4.922, 4.257, 9.942], [2.294, 7.641, 11.935], [0.663, 1.38, 13.429], [10.174, 3.996, 5.041], [7.594, 1.699, 11.243], [6.128, 1.006, 5.519], [7.942, 1.339, 9.627], [4.032, 7.667, 8.143], [0.287, 7.834, 7.357], [8.171, 8.088, 7.707], [3.614, 0.859, 11.835], [9.475, 1.37, 5.433], [5.433, 10.312, 6.414], [3.52, 3.674, 9.283], [9.963, 8.527, 9.668], [10.218, 10.109, 11.714], [9.619, 8.668, 8.107], [2.504, 10.096, 6.675], [2.319, 4.42, 5.42], [2.261, 8.677, 5.873], [0.765, 8.012, 5.813], [6.851, 7.168, 9.696], [1.303, 0.606, 6.302], [10.314, 9.224, 5.202], [8.462, 7.863, 11.654], [5.412, 8.695, 6.096], [7.575, 3.194, 5.343], [3.349, 4.901, 13.244], [4.133, 0.91, 10.323], [3.362, 2.031, 9.38], [6.993, 7.183, 11.29], [10.463, 1.251, 12.016], [10.184, 4.118, 9.612], [4.936, 7.294, 6.838], [5.75, 4.287, 11.36], [0.804, 3.747, 10.728], [6.409, 2.52, 7.646], [6.594, 1.3, 8.707], [6.242, 6.45, 7.286], [2.247, 4.218, 10.118], [8.523, 5.543, 8.265], [9.87, 8.595, 11.271], [10.264, 0.127, 6.086], [0.839, 2.12, 10.934], [0.438, 4.595, 12.033], [6.968, 0.511, 12.122], [6.665, 5.622, 11.715], [5.817, 7.933, 12.094], [9.132, 2.937, 5.75], [0.816, 5.0, 5.674], [6.099, 10.469, 7.896], [2.578, 8.042, 10.391], [6.217, 2.586, 6.02], [9.75, 4.507, 8.139], [2.74, 6.099, 12.196], [9.269, 3.171, 7.354], [0.504, 5.069, 7.272], [4.152, 6.164, 5.962], [0.719, 6.55, 5.109], [4.332, 9.836, 9.91], [3.755, 4.588, 6.193], [4.584, 4.165, 12.482], [2.544, 9.824, 8.267], [3.454, 4.271, 7.756], [0.56, 7.584, 12.0], [7.463, 6.754, 8.278], [6.835, 3.124, 11.47], [9.027, 1.966, 11.946], [3.888, 0.28, 6.273], [4.923, 3.544, 5.694], [3.388, 8.77, 9.174], [9.679, 10.195, 7.549], [3.345, 2.245, 16.981], [2.779, 2.452, 20.939], [0.054, 2.444, 21.133], [4.184, 7.693, 21.429], [2.812, 0.695, 22.89], [8.063, 0.696, 22.89], [10.057, 4.057, 17.452], [5.144, 0.164, 14.222], [0.047, 5.94, 21.138], [8.057, 4.195, 22.904], [1.575, 7.814, 19.096], [6.552, 3.851, 19.148], [3.801, 0.74, 19.4], [3.558, 6.468, 16.998], [9.43, 4.191, 21.429], [2.807, 4.192, 22.899], [0.373, 0.689, 22.948], [4.605, 8.219, 15.362], [2.771, 5.938, 20.942], [4.115, 5.964, 14.264], [8.021, 5.938, 20.943], [0.093, 7.666, 17.731], [8.03, 2.454, 20.943], [0.054, 9.439, 21.13], [6.912, 8.99, 17.221], [4.119, 7.672, 19.209], [1.521, 2.443, 22.521], [8.06, 7.691, 22.894], [9.253, 6.976, 16.298], [5.619, 7.698, 22.959], [8.167, 8.664, 15.792], [5.666, 7.344, 13.994], [2.435, 3.775, 13.952], [9.507, 9.624, 17.08], [4.183, 4.195, 21.428], [6.772, 2.446, 22.526], [5.3, 9.443, 21.137], [9.238, 7.924, 19.23], [9.479, 0.535, 19.305], [3.4, 4.223, 19.189], [0.86, 5.664, 17.717], [6.56, 6.579, 18.356], [6.011, 2.115, 16.235], [0.369, 7.692, 22.954], [5.25, 7.675, 17.419], [5.623, 0.695, 22.951], [9.435, 7.689, 21.426], [5.616, 4.195, 22.957], [2.881, 9.487, 18.813], [4.189, 0.696, 21.425], [2.808, 7.691, 22.896], [6.767, 5.944, 22.529], [5.304, 2.447, 21.136], [10.39, 1.027, 17.475], [5.297, 5.946, 21.142], [4.492, 0.895, 16.142], [2.778, 9.442, 20.94], [2.666, 6.048, 18.776], [2.664, 7.348, 15.305], [9.072, 4.626, 19.054], [1.52, 9.439, 22.521], [1.54, 8.428, 16.514], [8.03, 9.442, 20.941], [2.679, 2.349, 18.783], [0.366, 4.19, 22.955], [9.44, 0.691, 21.423], [6.77, 9.443, 22.523], [1.564, 0.345, 18.207], [7.98, 0.797, 15.059], [1.516, 5.939, 22.525], [0.684, 2.794, 18.504], [8.041, 9.699, 18.887], [4.288, 9.659, 17.377], [8.498, 4.099, 15.931], [9.061, 5.978, 13.709], [8.405, 5.729, 15.243], [0.441, 2.379, 16.002], [5.623, 1.453, 10.005], [1.278, 6.368, 14.388], [3.568, 0.02, 13.347], [8.592, 2.252, 17.611], [6.908, 6.693, 15.419], [7.709, 2.314, 16.008], [7.205, 8.913, 14.115], [6.796, 0.699, 19.046], [1.632, 2.262, 14.569], [7.371, 2.339, 19.143], [0.15, 5.928, 13.089], [6.872, 0.146, 13.79], [2.878, 8.683, 13.118], [7.392, 5.349, 19.245], [2.873, 0.93, 14.741]]}, "structure_after_r2SCAN": {"cell_angstrom": [10.5, 10.5, 28.0], "elements": "O Si O O Si O O O O O O O Si Si O O Si Si O O Si O O O O O O Si Si O Si Si O Si Si Si O Si O O O Si Si O O O O O Si Si O O Si Si O O O O O O Si O O O O Si O O O O Si O O O O Hf O O Hf O O O O O O O Hf O O O O O O Hf O O O O Hf O O O Hf Hf O O Hf Hf O O O O O O O O Hf O Hf O Hf Hf O Hf O Hf O Hf O Hf Hf O Hf O O Hf O Hf Hf O O Hf O Hf O O O Al O O O Al O O Al O O Al Al Al Al O Al O", "tags": "11101010001001110000010010011111101100010101111100010010000101001011001012222211221111222121212211221211112221111112122212222121211121212221121111111111111111111111", "positions_angstrom": [[4.925, 4.311, 9.937], [2.288, 7.64, 11.9], [0.669, 1.398, 13.388], [10.174, 3.996, 5.041], [7.611, 1.773, 11.205], [6.128, 1.006, 5.519], [7.952, 1.365, 9.606], [4.032, 7.667, 8.143], [0.287, 7.834, 7.357], [8.171, 8.088, 7.707], [3.589, 0.868, 11.796], [9.475, 1.37, 5.433], [5.433, 10.312, 6.414], [3.537, 3.688, 9.275], [9.968, 8.539, 9.663], [10.209, 10.117, 11.717], [9.619, 8.668, 8.107], [2.504, 10.096, 6.675], [2.319, 4.42, 5.42], [2.261, 8.677, 5.873], [0.765, 8.012, 5.813], [6.841, 7.119, 9.698], [1.303, 0.606, 6.302], [10.314, 9.224, 5.202], [8.448, 7.897, 11.631], [5.412, 8.695, 6.096], [7.575, 3.194, 5.343], [3.358, 4.911, 13.201], [4.143, 0.921, 10.297], [3.393, 2.044, 9.342], [6.97, 7.247, 11.275], [10.466, 1.264, 11.981], [10.188, 4.121, 9.612], [4.936, 7.294, 6.838], [5.741, 4.335, 11.356], [0.819, 3.73, 10.703], [6.409, 2.52, 7.646], [6.594, 1.3, 8.707], [6.242, 6.45, 7.286], [2.261, 4.21, 10.113], [8.523, 5.543, 8.265], [9.866, 8.61, 11.257], [10.264, 0.127, 6.086], [0.854, 2.098, 10.884], [0.469, 4.562, 12.024], [6.966, 0.61, 12.094], [6.549, 5.729, 11.832], [5.799, 8.076, 12.002], [9.132, 2.937, 5.75], [0.816, 5.0, 5.674], [6.099, 10.469, 7.896], [2.582, 8.065, 10.374], [6.217, 2.586, 6.02], [9.75, 4.507, 8.139], [2.754, 6.102, 12.138], [9.269, 3.171, 7.354], [0.504, 5.069, 7.272], [4.152, 6.164, 5.962], [0.719, 6.55, 5.109], [4.354, 9.848, 9.886], [3.755, 4.588, 6.193], [4.576, 4.119, 12.464], [2.544, 9.824, 8.267], [3.454, 4.271, 7.756], [0.559, 7.586, 11.955], [7.463, 6.754, 8.278], [6.901, 3.237, 11.396], [9.05, 2.014, 11.906], [3.888, 0.28, 6.273], [4.923, 3.544, 5.694], [3.402, 8.782, 9.162], [9.679, 10.195, 7.549], [3.316, 2.337, 16.827], [2.745, 2.504, 20.767], [0.019, 2.496, 20.962], [4.149, 7.745, 21.258], [2.777, 0.747, 22.718], [8.029, 0.748, 22.719], [10.067, 4.104, 17.308], [5.15, 0.222, 14.167], [0.013, 5.992, 20.966], [8.023, 4.246, 22.733], [1.552, 7.837, 18.987], [6.53, 3.926, 18.993], [3.762, 0.787, 19.226], [3.574, 6.512, 16.857], [9.396, 4.242, 21.258], [2.773, 4.244, 22.728], [0.338, 0.741, 22.777], [4.625, 8.256, 15.228], [2.737, 5.99, 20.77], [4.13, 5.992, 14.185], [7.986, 5.99, 20.772], [0.097, 7.702, 17.618], [7.996, 2.506, 20.772], [0.02, 9.49, 20.959], [6.921, 9.028, 17.052], [4.1, 7.74, 19.052], [1.487, 2.495, 22.35], [8.026, 7.743, 22.723], [9.269, 6.927, 16.21], [5.585, 7.75, 22.787], [8.195, 8.627, 15.664], [5.675, 7.363, 13.867], [2.438, 3.808, 13.929], [9.522, 9.623, 16.921], [4.149, 4.246, 21.257], [6.738, 2.498, 22.354], [5.266, 9.495, 20.966], [9.213, 7.967, 19.08], [9.464, 0.563, 19.134], [3.392, 4.266, 19.041], [0.878, 5.695, 17.596], [6.562, 6.673, 18.235], [6.007, 2.215, 16.129], [0.335, 7.744, 22.782], [5.236, 7.741, 17.28], [5.589, 0.746, 22.78], [9.401, 7.741, 21.255], [5.582, 4.246, 22.786], [2.841, 9.534, 18.627], [4.155, 0.748, 21.254], [2.774, 7.743, 22.725], [6.733, 5.996, 22.358], [5.27, 2.499, 20.965], [10.351, 1.064, 17.316], [5.262, 5.998, 20.971], [4.506, 0.981, 16.05], [2.744, 9.494, 20.769], [2.667, 6.087, 18.614], [2.678, 7.416, 15.186], [9.065, 4.677, 18.91], [1.486, 9.491, 22.35], [1.596, 8.484, 16.45], [7.996, 9.494, 20.77], [2.642, 2.396, 18.622], [0.332, 4.242, 22.784], [9.406, 0.743, 21.252], [6.736, 9.495, 22.352], [1.542, 0.402, 18.017], [8.004, 0.895, 14.957], [1.482, 5.99, 22.354], [0.651, 2.831, 18.369], [8.012, 9.745, 18.72], [4.292, 9.719, 17.236], [8.494, 4.116, 15.79], [9.074, 6.014, 13.598], [8.403, 5.733, 15.117], [0.418, 2.464, 15.889], [5.637, 1.479, 10.012], [1.273, 6.421, 14.316], [3.577, 0.041, 13.305], [8.573, 2.311, 17.496], [6.932, 6.72, 15.282], [7.704, 2.39, 15.887], [7.193, 8.971, 14.036], [6.783, 0.751, 18.897], [1.642, 2.293, 14.517], [7.329, 2.404, 18.972], [0.173, 5.93, 13.021], [6.88, 0.213, 13.748], [2.866, 8.686, 13.086], [7.388, 5.411, 19.076], [2.863, 0.942, 14.679]]}, "run_times": ["melt and quench of 2 cells with the learned potential PET-MAD, 64 runs (164 atoms): 2,243 to 5,578 s each on 4 vCPUs (AMD EPYC, Intel Xeon).", "r²SCAN relaxation, 128 runs (164 atoms): 92 to 671 s each on 16 vCPUs (AMD EPYC, Intel Xeon).", "HSE06 single point, 4 runs (164 atoms): 344 to 856 s each on 16 vCPUs (AMD EPYC, Intel Xeon)."]}